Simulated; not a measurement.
{"formula": "BaP3", "space_group": "C2/m", "property": "point defect", "of": {"defect": "Ge on P's site", "site": ["P", "4i", 0.4079, 0, 0.0194]}, "method": {"name": "r²SCAN+rVV10 supercell at one k-point, searched from several starting structures in PBEsol, corrected for its size, and set against HSE06's band edges", "program": "VASP 6.6.1, with our DFT code for the band edges and the permittivity, and pydefect 0.10.1 for the correction", "known_error": "Twenty-four acceptors' levels were 0.26 eV from measured ones on average, and mostly too deep; formation energies were 0.5 eV off for Schottky and Frenkel pairs, nearly all in halides, and a like calculation of neutral oxygen vacancies was 0.8 eV off."}, "notes": ["Charges from +1 to −1 were calculated, in a supercell of 48 atoms whose images lie 9.5 Å apart. There, at one mean-value k-point, away from Γ, VASP relaxed seven defect structures with PBEsol, and then, with r²SCAN+rVV10, the best at each charge that the defect held. A relaxation stops, often at its first step in the second functional, once it is predicted to gain under 4 meV more in the first or 8 meV in the second, and that gain is counted. One that runs out of steps may have up to 50 meV left. The size correction (after Kumagai and Oba) uses a static permittivity of 12.2 to 15.1 by axis. Of two sites it is on the one that is lowest at a charge of −1, by 0.50 eV in PBEsol. Its other charges were started only there, and on another site its levels may differ."], "caution": "Some of these results are doubtful; see the notes after them.", "values": {"host_band_gap_eV": 1.17, "stable_charges": [1, 0, -1], "transition_levels": [{"charges": "+1/0", "above_valence_band_eV": 0.17, "below_conduction_band_eV": 0.99}, {"charges": "0/-1", "above_valence_band_eV": 0.48, "below_conduction_band_eV": 0.69}], "formation_energy_with_fermi_level_at_valence_band_top_eV": {"+1": 0.74, "0": 0.91, "-1": 1.39}, "formation_energy_with_fermi_level_in_mid_gap_eV": 0.81, "growth_for_these_energies": {"favours_the_defect": "most", "chemical_potentials_from_elements_at_0_K_eV": {"Ge": -0.08, "P": -0.35}, "in_equilibrium_with": ["solid BaP₂ from the Materials Project", "solid BaGe₂P₂ from the Materials Project"]}, "unpaired_electrons": {"+1": 0, "0": 1, "-1": 0}, "capture_of_a_carrier": {"charge_before": 0, "captures": "electron", "zero_phonon_line_eV": 0.69, "relaxation_energy_eV": 0.24, "mean_phonon_energy_meV": 28, "huang_rhys_factor": 8.6, "classical_barrier_to_nonradiative_capture_eV": 0.21, "emission_peak_if_radiative_eV": 0.45, "emission_width_at_300_K_eV": 0.27}}, "structure": {"cell": {"a": 11.673, "b": 7.664, "c": 4.764, "beta": 112.63}, "sites": [["Ba", "4i", 0.1729, 0, 0.3139], ["P", "4i", 0.4079, 0, 0.0194], ["P", "8j", 0.0839, 0.2669, 0.7095]], "relaxed_in": "r²SCAN+rVV10", "starting_structure": "a calculated one from the Materials Project"}, "ground_state": {"method": "r²SCAN+rVV10", "program": "our DFT code", "energy_above_hull_meV_per_atom": 0, "magnetic_order": "none"}, "notes_on_the_results": {"notes": ["Aligned by the mean electrostatic potential, HSE06's valence-band top lies 0.28 eV below r²SCAN+rVV10's, and its conduction-band bottom 0.18 eV above r²SCAN+rVV10's, whose gap is 0.71 eV with the supercell's settings. Unless it is said below, a deep level stays put while those edges move, so its depth changes by that edge's shift.", "At a charge of −1, it has 3 P at 2.37 Å, where P had 3 P at 2.19 to 2.23 Å. At a charge of 0, with one unpaired electron, it has 3 P at 2.35 Å, where P had 3 P at 2.19 to 2.23 Å. At a charge of +1, it has 3 P at 2.33 to 2.36 Å, where P had 3 P at 2.19 to 2.23 Å.", "At a charge of 0 the defect can capture an electron from the conduction-band bottom, which frees 0.69 eV. The atoms then move, by 1.9 amu^½ Å in mass-weighted distance, and give 0.24 eV to phonons, so the emission peaks at 0.45 eV. Of that relaxation, 0.07 eV is the correction for the cell's size, mostly for the ions' polarisation beyond it. The motion and its forces are only those within the cell. By the forces that set off that motion, the phonons' mean energy is 28 meV, and so the Huang–Rhys factor is 8.6. That makes the band 0.19 eV wide at half its height in the cold, and 0.27 eV at 300 K. The two states' parabolas cross 0.21 eV up, which is the classical barrier to capture without light. Any error in HSE06's gap passes into these energies. Stiff modes rule the phonons' mean energy, so the Huang–Rhys factor is a lower bound. In our tests in GaN, this method's emission peaks were 0.15 to 0.9 eV too low.", "The level (+1/0) lies inside r²SCAN's own valence band, and would leave the gap if it moved with that edge to HSE06's. Only the nearest neighbours are listed, so longer bonds may be left out.", "The remaining notes are on the crystal's structure and ground state.", "At its size, the gap in r²SCAN+rVV10 is typically 20 to 40% too narrow, by our tests, and can be under half the real one."]}, "run_times": {"this_property": ["Our DFT code, r²SCAN single point, 2 runs (8 atoms): 3 s (45 k-points) and 5 s (192 k-points) on 4 vCPUs (AMD EPYC).", "Our DFT code, r²SCAN single point with band energies (8 atoms, 120 k-points, bands at 188 k-points): 5 s on 16 vCPUs (AMD EPYC).", "Our DFT code, r²SCAN single point with band energies, 4 runs (8 atoms): from 4 s (120 k-points, bands at 17 k-points) to 5 s (96 k-points, bands at 4 k-points) on 4 vCPUs (AMD EPYC), summing to 19 s.", "Our DFT code, HSE06 single point with band energies (8 atoms, 90 k-points, bands at 4 k-points): 1.9 min on 16 vCPUs (Intel Xeon).", "Our DFT code, r²SCAN DFPT Γ-point phonons, permittivity and Born charges with their ground state (8 atoms, 120 k-points, further k-points of its own for the field's response): 40 s on 16 vCPUs (Intel Xeon).", "pydefect, finite-size charge corrections, 27 runs: 2 to 4 s each on 4 vCPUs (AMD EPYC), summing to 81 s.", "Its runs, timed or not, include those on the perfect crystal, and any on an element, but not those behind its hull of competing phases."]}}